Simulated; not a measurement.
{"material": "amorphous P₀.₆Mg₀.₄O₁.₉ on 4H-SiC", "family": "amorphous insulators on GaN and silicon carbide", "design": {"channel": "4H-SiC", "host": "P", "guest": "Mg", "share": 0.4, "nitrogen": 0}, "what": "one periodic stack of amorphous P₀.₆Mg₀.₄O₁.₉ and 4H-SiC(0001), with two interfaces", "formula": "Mg15C120H24O82P22Si120", "method": "Quenched from the melt with the learned potential PET-MAD, and partly relaxed in r²SCAN with the channel's inner planes held. The barriers use this stack's line-up, HSE06 edges for the channel, and dielectric-dependent PBE0 edges for the vibrating glass. The channel is two mirrored halves, whose backs are capped with hydrogen and face each other across a gap.", "check_against_measurements": {"summary": "Barriers for holes were compared with 18 photoemission values from three groups, mostly of simple oxides on GaN. A change of insulator within one group's values was 0.63 eV off, against 1.03 eV for predicting no change, but among the metal oxides alone it was hardly better than predicting no change. Barriers for electrons failed the same check (1.6 eV off, no better than no change), and oxynitrides, the interface's own dipole and the other properties are unchecked.", "properties": {"barrier for holes": {"bar": "missed, with an error in a change of 0.63 eV, where 0.5 was allowed and predicting no change gives 1.03", "least_change_taken_as_resolved": "0.65 eV"}}, "failed": {"barrier for electrons": "an error in a change of 1.63 eV, against a bar of 0.50 and 1.60 for predicting no change"}}, "known_limit": "Against 12 measured cases on GaN and SiC, ten of this method's conduction edges were within about 0.8 eV, as often high as low. MgO's was about 3 eV too low, and that of an oxide of Al and Ti 1.5 eV too high. So a change in the barrier for electrons between insulators was no better than predicting none.", "caveats": ["By our own rule, a cell is partly crystallised if its cations' strongest Bragg peak is over half a perfect crystal's. Glassy ones have 0.15 to 0.4 of it, and some lie between.", "The hybrid's gaps of these glasses can miss those of real films by about 2 eV either way. Silica's is 9.9 eV against a measured 8.9 (Afanas'ev and Stesmans, 2000), and MgO's barriers on GaN are 2.3 eV for holes and 0.1 for electrons, against a measured 1.2 and 2.8 (Supardan and colleagues, 2019)."], "quench_ps": 13.8, "partly_crystallised": false, "strongest_bragg_peak_of_the_cations": 0.195, "barriers_ev": {"electrons": 2.424, "holes": 3.615}, "r2scan_gap_at_one_k_point_ev": 2.329, "largest_force_left_ev_angstrom": 0.048, "structure_from_learned_potential": {"lattice_angstrom": [[9.228, 5.328, 0.0], [-9.228, 5.328, 0.0], [0.0, 0.0, 46.968]], "sites_fractional": [["Si", 0.001, 0.5006, 0.5825], ["Si", 0.1586, 0.8278, 0.5835], ["Si", 0.9967, 0.0003, 0.5841], ["Si", 0.1741, 0.3378, 0.5844], ["Si", 0.3304, 0.6702, 0.5835], ["Si", 0.3341, 0.1663, 0.5838], ["Si", 0.5087, 0.5126, 0.5837], ["Si", 0.6655, 0.8456, 0.5834], ["Si", 0.4957, 0.0055, 0.5844], ["Si", 0.6749, 0.3361, 0.5826], ["Si", 0.8311, 0.6703, 0.5822], ["Si", 0.8359, 0.1689, 0.5817], ["C", 0.1641, 0.6648, 0.5692], ["C", 0.3298, 0.0004, 0.5703], ["C", 0.1689, 0.1684, 0.5711], ["C", 0.3385, 0.5049, 0.5707], ["C", 0.4952, 0.8387, 0.5704], ["C", 0.5044, 0.3379, 0.5726], ["C", 0.668, 0.675, 0.5695], ["C", 0.8357, 0.0051, 0.5691], ["C", 0.6662, 0.1667, 0.5699], ["C", 0.8356, 0.5037, 0.5696], ["C", 0.9968, 0.835, 0.5699], ["C", 0.0046, 0.3356, 0.57], ["Si", 0.166, 0.666, 0.5296], ["Si", 0.3325, 0.9997, 0.53], ["Si", 0.1668, 0.1665, 0.5303], ["Si", 0.3344, 0.501, 0.5302], ["Si", 0.4988, 0.8347, 0.5302], ["Si", 0.5006, 0.3342, 0.5304], ["Si", 0.6666, 0.6684, 0.5296], ["Si", 0.8339, 0.0008, 0.5295], ["Si", 0.666, 0.1658, 0.5296], ["Si", 0.8341, 0.5009, 0.5295], ["Si", 0.9992, 0.8337, 0.5299], ["Si", 0.0014, 0.3337, 0.5298], ["C", 0.1667, 0.5, 0.5166], ["C", 0.3333, 0.8333, 0.5166], ["C", 0.1667, 1.0, 0.5166], ["C", 0.3333, 0.3333, 0.5166], ["C", 0.5, 0.6667, 0.5166], ["C", 0.5, 0.1667, 0.5166], ["C", 0.6667, 0.5, 0.5166], ["C", 0.8333, 0.8333, 0.5166], ["C", 0.6667, 1.0, 0.5166], ["C", 0.8333, 0.3333, 0.5166], ["C", 0.0, 0.6667, 0.5166], ["C", 0.0, 0.1667, 0.5166], ["Si", 0.1667, 0.5, 0.4763], ["Si", 0.3333, 0.8333, 0.4763], ["Si", 0.1667, 1.0, 0.4763], ["Si", 0.3333, 0.3333, 0.4763], ["Si", 0.5, 0.6667, 0.4763], ["Si", 0.5, 0.1667, 0.4763], ["Si", 0.6667, 0.5, 0.4763], ["Si", 0.8333, 0.8333, 0.4763], ["Si", 0.6667, 1.0, 0.4763], ["Si", 0.8333, 0.3333, 0.4763], ["Si", 0.0, 0.6667, 0.4763], ["Si", 0.0, 0.1667, 0.4763], ["C", 0.1667, 0.6667, 0.4628], ["C", 0.3333, 0.0, 0.4628], ["C", 0.1667, 0.1667, 0.4628], ["C", 0.3333, 0.5, 0.4628], ["C", 0.5, 0.8333, 0.4628], ["C", 0.5, 0.3333, 0.4628], ["C", 0.6667, 0.6667, 0.4628], ["C", 0.8333, 0.0, 0.4628], ["C", 0.6667, 0.1667, 0.4628], ["C", 0.8333, 0.5, 0.4628], ["C", 0.0, 0.8333, 0.4628], ["C", 0.0, 0.3333, 0.4628], ["Si", 0.1667, 0.6667, 0.4226], ["Si", 0.3333, 0.0, 0.4226], ["Si", 0.1667, 0.1667, 0.4226], ["Si", 0.3333, 0.5, 0.4226], ["Si", 0.5, 0.8333, 0.4226], ["Si", 0.5, 0.3333, 0.4226], ["Si", 0.6667, 0.6667, 0.4226], ["Si", 0.8333, 0.0, 0.4226], ["Si", 0.6667, 0.1667, 0.4226], ["Si", 0.8333, 0.5, 0.4226], ["Si", 0.0, 0.8333, 0.4226], ["Si", 0.0, 0.3333, 0.4226], ["C", 1.0, 0.5, 0.4094], ["C", 0.1667, 0.8333, 0.4094], ["C", 0.0, 0.0, 0.4094], ["C", 0.1667, 0.3333, 0.4094], ["C", 0.3333, 0.6667, 0.4094], ["C", 0.3333, 0.1667, 0.4094], ["C", 0.5, 0.5, 0.4094], ["C", 0.6667, 0.8333, 0.4094], ["C", 0.5, 1.0, 0.4094], ["C", 0.6667, 0.3333, 0.4094], ["C", 0.8333, 0.6667, 0.4094], ["C", 0.8333, 0.1667, 0.4094], ["Si", 1.0, 0.5, 0.369], ["Si", 0.1667, 0.8333, 0.369], ["Si", 0.0, 0.0, 0.369], ["Si", 0.1667, 0.3333, 0.369], ["Si", 0.3333, 0.6667, 0.369], ["Si", 0.3333, 0.1667, 0.369], ["Si", 0.5, 0.5, 0.369], ["Si", 0.6667, 0.8333, 0.369], ["Si", 0.5, 1.0, 0.369], ["Si", 0.6667, 0.3333, 0.369], ["Si", 0.8333, 0.6667, 0.369], ["Si", 0.8333, 0.1667, 0.369], ["C", 0.1667, 0.6667, 0.3556], ["C", 0.3333, 0.0, 0.3556], ["C", 0.1667, 0.1667, 0.3556], ["C", 0.3333, 0.5, 0.3556], ["C", 0.5, 0.8333, 0.3556], ["C", 0.5, 0.3333, 0.3556], ["C", 0.6667, 0.6667, 0.3556], ["C", 0.8333, 0.0, 0.3556], ["C", 0.6667, 0.1667, 0.3556], ["C", 0.8333, 0.5, 0.3556], ["C", 0.0, 0.8333, 0.3556], ["C", 0.0, 0.3333, 0.3556], ["H", 0.1667, 0.6667, 0.3328], ["H", 0.3333, 0.0, 0.3328], ["H", 0.1667, 0.1667, 0.3328], ["H", 0.3333, 0.5, 0.3328], ["H", 0.5, 0.8333, 0.3328], ["H", 0.5, 0.3333, 0.3328], ["H", 0.6667, 0.6667, 0.3328], ["H", 0.8333, 0.0, 0.3328], ["H", 0.6667, 0.1667, 0.3328], ["H", 0.8333, 0.5, 0.3328], ["H", 0.0, 0.8333, 0.3328], ["H", 0.0, 0.3333, 0.3328], ["Si", 0.9994, 0.4987, 0.0021], ["Si", 0.1631, 0.8344, 0.0004], ["Si", 0.999, 0.9956, 0.9998], ["Si", 0.1698, 0.3402, 0.9982], ["Si", 0.3369, 0.6694, 0.0003], ["Si", 0.3309, 0.1669, 0.9976], ["Si", 0.5096, 0.4988, 0.998], ["Si", 0.6564, 0.8269, 0.9988], ["Si", 0.5006, 0.0048, 0.9991], ["Si", 0.6675, 0.3327, 0.0012], ["Si", 0.8349, 0.6698, 0.0015], ["Si", 0.8344, 0.17, 0.0015], ["C", 0.1668, 0.6669, 0.0123], ["C", 0.3306, 0.0004, 0.0125], ["C", 0.1646, 0.1674, 0.0117], ["C", 0.3403, 0.5029, 0.0124], ["C", 0.4994, 0.8364, 0.0137], ["C", 0.4991, 0.3287, 0.0128], ["C", 0.6685, 0.6693, 0.0134], ["C", 0.8299, 0.9978, 0.0108], ["C", 0.6685, 0.1684, 0.0143], ["C", 0.8328, 0.5012, 0.0139], ["C", 0.0, 0.8337, 0.0153], ["C", 0.0013, 0.3342, 0.0144], ["Si", 0.167, 0.6668, 0.0535], ["Si", 0.3327, 0.0006, 0.053], ["Si", 0.1667, 0.1669, 0.0527], ["Si", 0.3352, 0.5005, 0.0528], ["Si", 0.5001, 0.8337, 0.0535], ["Si", 0.4992, 0.3319, 0.0532], ["Si", 0.6664, 0.6672, 0.0535], ["Si", 0.8324, 0.9992, 0.053], ["Si", 0.6667, 0.1669, 0.054], ["Si", 0.8328, 0.5001, 0.0541], ["Si", 0.0003, 0.8338, 0.0544], ["Si", 0.0005, 0.3334, 0.0541], ["C", 0.1667, 0.5, 0.0669], ["C", 0.3333, 0.8333, 0.0669], ["C", 0.1667, 1.0, 0.0669], ["C", 0.3333, 0.3333, 0.0669], ["C", 0.5, 0.6667, 0.0669], ["C", 0.5, 0.1667, 0.0669], ["C", 0.6667, 0.5, 0.0669], ["C", 0.8333, 0.8333, 0.0669], ["C", 0.6667, 1.0, 0.0669], ["C", 0.8333, 0.3333, 0.0669], ["C", 0.0, 0.6667, 0.0669], ["C", 0.0, 0.1667, 0.0669], ["Si", 0.1667, 0.5, 0.1072], ["Si", 0.3333, 0.8333, 0.1072], ["Si", 0.1667, 1.0, 0.1072], ["Si", 0.3333, 0.3333, 0.1072], ["Si", 0.5, 0.6667, 0.1072], ["Si", 0.5, 0.1667, 0.1072], ["Si", 0.6667, 0.5, 0.1072], ["Si", 0.8333, 0.8333, 0.1072], ["Si", 0.6667, 1.0, 0.1072], ["Si", 0.8333, 0.3333, 0.1072], ["Si", 0.0, 0.6667, 0.1072], ["Si", 0.0, 0.1667, 0.1072], ["C", 0.1667, 0.6667, 0.1206], ["C", 0.3333, 0.0, 0.1206], ["C", 0.1667, 0.1667, 0.1206], ["C", 0.3333, 0.5, 0.1206], ["C", 0.5, 0.8333, 0.1206], ["C", 0.5, 0.3333, 0.1206], ["C", 0.6667, 0.6667, 0.1206], ["C", 0.8333, 0.0, 0.1206], ["C", 0.6667, 0.1667, 0.1206], ["C", 0.8333, 0.5, 0.1206], ["C", 0.0, 0.8333, 0.1206], ["C", 0.0, 0.3333, 0.1206], ["Si", 0.1667, 0.6667, 0.1608], ["Si", 0.3333, 0.0, 0.1608], ["Si", 0.1667, 0.1667, 0.1608], ["Si", 0.3333, 0.5, 0.1608], ["Si", 0.5, 0.8333, 0.1608], ["Si", 0.5, 0.3333, 0.1608], ["Si", 0.6667, 0.6667, 0.1608], ["Si", 0.8333, 0.0, 0.1608], ["Si", 0.6667, 0.1667, 0.1608], ["Si", 0.8333, 0.5, 0.1608], ["Si", 0.0, 0.8333, 0.1608], ["Si", 0.0, 0.3333, 0.1608], ["C", 1.0, 0.5, 0.1741], ["C", 0.1667, 0.8333, 0.1741], ["C", 0.0, 0.0, 0.1741], ["C", 0.1667, 0.3333, 0.1741], ["C", 0.3333, 0.6667, 0.1741], ["C", 0.3333, 0.1667, 0.1741], ["C", 0.5, 0.5, 0.1741], ["C", 0.6667, 0.8333, 0.1741], ["C", 0.5, 1.0, 0.1741], ["C", 0.6667, 0.3333, 0.1741], ["C", 0.8333, 0.6667, 0.1741], ["C", 0.8333, 0.1667, 0.1741], ["Si", 1.0, 0.5, 0.2144], ["Si", 0.1667, 0.8333, 0.2144], ["Si", 0.0, 0.0, 0.2144], ["Si", 0.1667, 0.3333, 0.2144], ["Si", 0.3333, 0.6667, 0.2144], ["Si", 0.3333, 0.1667, 0.2144], ["Si", 0.5, 0.5, 0.2144], ["Si", 0.6667, 0.8333, 0.2144], ["Si", 0.5, 1.0, 0.2144], ["Si", 0.6667, 0.3333, 0.2144], ["Si", 0.8333, 0.6667, 0.2144], ["Si", 0.8333, 0.1667, 0.2144], ["C", 0.1667, 0.6667, 0.2279], ["C", 0.3333, 0.0, 0.2279], ["C", 0.1667, 0.1667, 0.2279], ["C", 0.3333, 0.5, 0.2279], ["C", 0.5, 0.8333, 0.2279], ["C", 0.5, 0.3333, 0.2279], ["C", 0.6667, 0.6667, 0.2279], ["C", 0.8333, 0.0, 0.2279], ["C", 0.6667, 0.1667, 0.2279], ["C", 0.8333, 0.5, 0.2279], ["C", 0.0, 0.8333, 0.2279], ["C", 0.0, 0.3333, 0.2279], ["H", 0.1667, 0.6667, 0.2506], ["H", 0.3333, 0.0, 0.2506], ["H", 0.1667, 0.1667, 0.2506], ["H", 0.3333, 0.5, 0.2506], ["H", 0.5, 0.8333, 0.2506], ["H", 0.5, 0.3333, 0.2506], ["H", 0.6667, 0.6667, 0.2506], ["H", 0.8333, 0.0, 0.2506], ["H", 0.6667, 0.1667, 0.2506], ["H", 0.8333, 0.5, 0.2506], ["H", 0.0, 0.8333, 0.2506], ["H", 0.0, 0.3333, 0.2506], ["O", 0.6117, 0.1736, 0.9013], ["Mg", 0.2378, 0.3817, 0.9279], ["O", 0.9702, 0.1325, 0.6661], ["O", 0.5276, 0.5125, 0.7141], ["O", 0.532, 0.5439, 0.6201], ["O", 0.761, 0.4584, 0.7156], ["O", 0.9982, 0.9552, 0.694], ["O", 0.62, 0.7993, 0.9636], ["O", 0.2895, 0.0428, 0.8407], ["O", 0.5372, 0.9893, 0.7617], ["O", 0.8397, 0.5057, 0.83], ["O", 0.8267, 0.3502, 0.8721], ["P", 0.2226, 0.5487, 0.8715], ["P", 0.4783, 0.7373, 0.9438], ["O", 0.9836, 0.8097, 0.9205], ["O", 0.3534, 0.9972, 0.792], ["O", 0.1639, 0.4659, 0.8981], ["O", 0.4453, 0.598, 0.929], ["Mg", 0.3447, 0.525, 0.639], ["Mg", 0.6894, 0.6647, 0.7558], ["O", 0.1186, 0.8118, 0.8141], ["P", 0.4235, 0.5683, 0.7076], ["O", 0.7078, 0.3322, 0.6175], ["P", 0.9591, 0.8729, 0.7237], ["O", 0.5117, 0.0258, 0.966], ["O", 0.2164, 0.1925, 0.6793], ["P", 0.9152, 0.3189, 0.7902], ["P", 0.4654, 0.6177, 0.8623], ["Mg", 0.2703, 0.7905, 0.6424], ["O", 0.5459, 0.711, 0.8347], ["P", 0.8987, 0.5786, 0.7298], ["O", 0.8701, 0.2882, 0.8241], ["Mg", 0.667, 0.375, 0.7576], ["O", 0.146, 0.054, 0.7993], ["O", 0.3158, 0.6631, 0.6178], ["O", 0.5272, 0.1921, 0.7347], ["O", 0.4856, 0.9595, 0.7101], ["O", 0.1472, 0.1593, 0.925], ["O", 0.9898, 0.0059, 0.6184], ["P", 0.578, 0.0836, 0.7325], ["O", 0.8055, 0.8256, 0.7314], ["O", 0.4209, 0.8045, 0.667], ["O", 0.291, 0.9713, 0.6577], ["O", 0.6212, 0.2561, 0.8373], ["Mg", 0.4699, 0.0166, 0.9266], ["O", 0.968, 0.733, 0.7138], ["O", 0.3987, 0.3222, 0.9172], ["O", 0.9601, 0.2135, 0.7807], ["O", 0.8396, 0.1931, 0.6175], ["O", 0.0719, 0.9679, 0.7447], ["Mg", 0.4371, 0.2378, 0.8447], ["Mg", 0.1727, 0.5574, 0.7533], ["O", 0.7036, 0.3371, 0.9651], ["Mg", 0.5724, 0.5047, 0.9249], ["O", 0.355, 0.5215, 0.6787], ["O", 0.6665, 0.8762, 0.616], ["Mg", 0.0412, 0.6133, 0.8193], ["P", 0.9928, 0.8226, 0.9512], ["O", 0.7346, 0.1452, 0.7268], ["O", 0.1403, 0.8013, 0.6164], ["O", 0.2785, 0.3216, 0.7711], ["P", 0.8411, 0.3296, 0.6311], ["P", 0.0655, 0.129, 0.6911], ["O", 0.9761, 0.4682, 0.6184], ["P", 0.2912, 0.1682, 0.929], ["O", 0.9881, 0.9566, 0.9653], ["P", 0.7815, 0.3529, 0.8398], ["O", 0.5497, 0.4959, 0.9659], ["Mg", 0.8467, 0.1836, 0.6923], ["Mg", 0.8079, 0.9476, 0.6457], ["O", 0.0162, 0.541, 0.7303], ["P", 0.5353, 0.8712, 0.6888], ["P", 0.5135, 0.7195, 0.8024], ["O", 0.1329, 0.5815, 0.8525], ["O", 0.0473, 0.4775, 0.7895], ["O", 0.1972, 0.3439, 0.619], ["O", 0.1332, 0.8295, 0.9654], ["O", 0.5647, 0.588, 0.8783], ["O", 0.8061, 0.652, 0.6171], ["O", 0.3115, 0.4819, 0.8537], ["O", 0.2792, 0.7692, 0.7618], ["O", 0.7109, 0.7405, 0.6568], ["P", 0.7304, 0.3251, 0.8999], ["O", 0.6674, 0.4888, 0.6574], ["O", 0.4205, 0.3667, 0.8181], ["P", 0.2086, 0.9738, 0.8137], ["O", 0.3377, 0.1621, 0.6204], ["O", 0.5531, 0.4687, 0.7727], ["O", 0.3296, 0.1731, 0.963], ["O", 0.3478, 0.694, 0.9652], ["O", 0.84, 0.599, 0.7585], ["O", 0.6871, 0.978, 0.6788], ["P", 0.6847, 0.6116, 0.6401], ["P", 0.4114, 0.0952, 0.6426], ["O", 0.3186, 0.5462, 0.7311], ["O", 0.3841, 0.6949, 0.8756], ["O", 0.4467, 0.8227, 0.803], ["O", 0.7829, 0.3094, 0.7765], ["O", 0.8406, 0.2011, 0.9656], ["O", 0.8601, 0.6862, 0.9664], ["O", 0.0294, 0.189, 0.717], ["O", 0.6458, 0.7754, 0.7851], ["O", 0.3159, 0.0526, 0.9167], ["O", 0.4937, 0.8495, 0.9231], ["Mg", 0.584, 0.3779, 0.691], ["O", 0.4829, 0.0329, 0.62], ["P", 0.3919, 0.8914, 0.7782], ["P", 0.8428, 0.339, 0.9552], ["P", 0.4082, 0.4129, 0.7886], ["O", 0.9762, 0.4774, 0.9662], ["O", 0.8418, 0.3196, 0.6625], ["O", 0.3934, 0.5654, 0.7932], ["O", 0.7009, 0.4469, 0.904], ["Mg", 0.1527, 0.1627, 0.6386], ["O", 0.1664, 0.3631, 0.9653], ["Mg", 0.0902, 0.1393, 0.7676], ["O", 0.8549, 0.345, 0.9226], ["O", 0.5177, 0.2105, 0.6617], ["O", 0.5334, 0.7479, 0.7074]]}, "structure_after_r2scan": {"lattice_angstrom": [[9.228, 5.328, 0.0], [-9.228, 5.328, 0.0], [0.0, 0.0, 46.968]], "sites_fractional": [["Si", 0.0001, 0.498, 0.5825], ["Si", 0.1572, 0.8257, 0.5837], ["Si", 0.9946, 0.9987, 0.5852], ["Si", 0.1736, 0.3353, 0.5852], ["Si", 0.3301, 0.6675, 0.5834], ["Si", 0.3328, 0.1617, 0.5841], ["Si", 0.5072, 0.5086, 0.5837], ["Si", 0.6643, 0.8407, 0.5833], ["Si", 0.4965, 0.0023, 0.5835], ["Si", 0.6738, 0.333, 0.5824], ["Si", 0.8303, 0.6683, 0.5823], ["Si", 0.8349, 0.1656, 0.581], ["C", 0.1635, 0.6632, 0.5694], ["C", 0.3293, 0.9973, 0.5703], ["C", 0.1678, 0.1657, 0.5718], ["C", 0.3373, 0.502, 0.5709], ["C", 0.4952, 0.8355, 0.5702], ["C", 0.5028, 0.3342, 0.573], ["C", 0.6668, 0.6712, 0.5694], ["C", 0.8343, 0.0016, 0.5691], ["C", 0.6659, 0.1648, 0.5693], ["C", 0.8348, 0.5019, 0.5698], ["C", 0.996, 0.8341, 0.5702], ["C", 0.0045, 0.3336, 0.5701], ["Si", 0.1658, 0.6657, 0.5297], ["Si", 0.3321, 0.999, 0.53], ["Si", 0.1665, 0.1659, 0.5306], ["Si", 0.3342, 0.5005, 0.5303], ["Si", 0.4988, 0.8339, 0.5301], ["Si", 0.5004, 0.3334, 0.5305], ["Si", 0.6665, 0.6678, 0.5297], ["Si", 0.8338, 0.0001, 0.5296], ["Si", 0.666, 0.1655, 0.5294], ["Si", 0.8341, 0.5007, 0.5296], ["Si", 0.999, 0.8338, 0.5301], ["Si", 0.0019, 0.3336, 0.5298], ["C", 0.1667, 0.5, 0.5166], ["C", 0.3333, 0.8333, 0.5166], ["C", 0.1667, 1.0, 0.5166], ["C", 0.3333, 0.3333, 0.5166], ["C", 0.5, 0.6667, 0.5166], ["C", 0.5, 0.1667, 0.5166], ["C", 0.6667, 0.5, 0.5166], ["C", 0.8333, 0.8333, 0.5166], ["C", 0.6667, 1.0, 0.5166], ["C", 0.8333, 0.3333, 0.5166], ["C", 0.0, 0.6667, 0.5166], ["C", 0.0, 0.1667, 0.5166], ["Si", 0.1667, 0.5, 0.4763], ["Si", 0.3333, 0.8333, 0.4763], ["Si", 0.1667, 1.0, 0.4763], ["Si", 0.3333, 0.3333, 0.4763], ["Si", 0.5, 0.6667, 0.4763], ["Si", 0.5, 0.1667, 0.4763], ["Si", 0.6667, 0.5, 0.4763], ["Si", 0.8333, 0.8333, 0.4763], ["Si", 0.6667, 1.0, 0.4763], ["Si", 0.8333, 0.3333, 0.4763], ["Si", 0.0, 0.6667, 0.4763], ["Si", 0.0, 0.1667, 0.4763], ["C", 0.1667, 0.6667, 0.4628], ["C", 0.3333, 0.0, 0.4628], ["C", 0.1667, 0.1667, 0.4628], ["C", 0.3333, 0.5, 0.4628], ["C", 0.5, 0.8333, 0.4628], ["C", 0.5, 0.3333, 0.4628], ["C", 0.6667, 0.6667, 0.4628], ["C", 0.8333, 0.0, 0.4628], ["C", 0.6667, 0.1667, 0.4628], ["C", 0.8333, 0.5, 0.4628], ["C", 0.0, 0.8333, 0.4628], ["C", 0.0, 0.3333, 0.4628], ["Si", 0.1667, 0.6667, 0.4226], ["Si", 0.3333, 0.0, 0.4226], ["Si", 0.1667, 0.1667, 0.4226], ["Si", 0.3333, 0.5, 0.4226], ["Si", 0.5, 0.8333, 0.4226], ["Si", 0.5, 0.3333, 0.4226], ["Si", 0.6667, 0.6667, 0.4226], ["Si", 0.8333, 0.0, 0.4226], ["Si", 0.6667, 0.1667, 0.4226], ["Si", 0.8333, 0.5, 0.4226], ["Si", 0.0, 0.8333, 0.4226], ["Si", 0.0, 0.3333, 0.4226], ["C", 1.0, 0.5, 0.4094], ["C", 0.1667, 0.8333, 0.4094], ["C", 0.0, 0.0, 0.4094], ["C", 0.1667, 0.3333, 0.4094], ["C", 0.3333, 0.6667, 0.4094], ["C", 0.3333, 0.1667, 0.4094], ["C", 0.5, 0.5, 0.4094], ["C", 0.6667, 0.8333, 0.4094], ["C", 0.5, 1.0, 0.4094], ["C", 0.6667, 0.3333, 0.4094], ["C", 0.8333, 0.6667, 0.4094], ["C", 0.8333, 0.1667, 0.4094], ["Si", 1.0, 0.5, 0.369], ["Si", 0.1667, 0.8333, 0.369], ["Si", 0.0, 0.0, 0.369], ["Si", 0.1667, 0.3333, 0.369], ["Si", 0.3333, 0.6667, 0.369], ["Si", 0.3333, 0.1667, 0.369], ["Si", 0.5, 0.5, 0.369], ["Si", 0.6667, 0.8333, 0.369], ["Si", 0.5, 1.0, 0.369], ["Si", 0.6667, 0.3333, 0.369], ["Si", 0.8333, 0.6667, 0.369], ["Si", 0.8333, 0.1667, 0.369], ["C", 0.1667, 0.6667, 0.3556], ["C", 0.3333, 0.0, 0.3556], ["C", 0.1667, 0.1667, 0.3556], ["C", 0.3333, 0.5, 0.3556], ["C", 0.5, 0.8333, 0.3556], ["C", 0.5, 0.3333, 0.3556], ["C", 0.6667, 0.6667, 0.3556], ["C", 0.8333, 0.0, 0.3556], ["C", 0.6667, 0.1667, 0.3556], ["C", 0.8333, 0.5, 0.3556], ["C", 0.0, 0.8333, 0.3556], ["C", 0.0, 0.3333, 0.3556], ["H", 0.1667, 0.6667, 0.3328], ["H", 0.3333, 0.0, 0.3328], ["H", 0.1667, 0.1667, 0.3328], ["H", 0.3333, 0.5, 0.3328], ["H", 0.5, 0.8333, 0.3328], ["H", 0.5, 0.3333, 0.3328], ["H", 0.6667, 0.6667, 0.3328], ["H", 0.8333, 0.0, 0.3328], ["H", 0.6667, 0.1667, 0.3328], ["H", 0.8333, 0.5, 0.3328], ["H", 0.0, 0.8333, 0.3328], ["H", 0.0, 0.3333, 0.3328], ["Si", 0.9985, 0.4971, 0.0019], ["Si", 0.1628, 0.8334, 0.0006], ["Si", 0.9987, 0.9953, 0.0001], ["Si", 0.1689, 0.3387, 0.9985], ["Si", 0.3356, 0.6681, 0.0005], ["Si", 0.3303, 0.1652, 0.9979], ["Si", 0.5097, 0.498, 0.9985], ["Si", 0.6553, 0.8258, 0.999], ["Si", 0.4998, 0.003, 0.9992], ["Si", 0.6666, 0.3315, 0.001], ["Si", 0.8338, 0.6688, 0.0014], ["Si", 0.8337, 0.168, 0.0019], ["C", 0.1656, 0.6656, 0.0123], ["C", 0.3303, 0.9994, 0.0125], ["C", 0.1645, 0.1665, 0.0118], ["C", 0.3395, 0.502, 0.0124], ["C", 0.4984, 0.8352, 0.0139], ["C", 0.4981, 0.3271, 0.0129], ["C", 0.6682, 0.6689, 0.0136], ["C", 0.8293, 0.9964, 0.0109], ["C", 0.6676, 0.167, 0.0143], ["C", 0.8322, 0.5005, 0.0137], ["C", 0.9994, 0.8328, 0.0152], ["C", 0.0006, 0.3331, 0.0145], ["Si", 0.1666, 0.6665, 0.0535], ["Si", 0.3326, 0.0002, 0.053], ["Si", 0.1666, 0.1666, 0.0527], ["Si", 0.3352, 0.5004, 0.0528], ["Si", 0.5, 0.8336, 0.0535], ["Si", 0.4992, 0.3315, 0.0532], ["Si", 0.6665, 0.6673, 0.0535], ["Si", 0.8321, 0.9988, 0.053], ["Si", 0.6663, 0.1666, 0.0539], ["Si", 0.8326, 0.4999, 0.0539], ["Si", 0.0002, 0.8336, 0.0543], ["Si", 0.0004, 0.3333, 0.054], ["C", 0.1667, 0.5, 0.0669], ["C", 0.3333, 0.8333, 0.0669], ["C", 0.1667, 1.0, 0.0669], ["C", 0.3333, 0.3333, 0.0669], ["C", 0.5, 0.6667, 0.0669], ["C", 0.5, 0.1667, 0.0669], ["C", 0.6667, 0.5, 0.0669], ["C", 0.8333, 0.8333, 0.0669], ["C", 0.6667, 1.0, 0.0669], ["C", 0.8333, 0.3333, 0.0669], ["C", 0.0, 0.6667, 0.0669], ["C", 0.0, 0.1667, 0.0669], ["Si", 0.1667, 0.5, 0.1072], ["Si", 0.3333, 0.8333, 0.1072], ["Si", 0.1667, 1.0, 0.1072], ["Si", 0.3333, 0.3333, 0.1072], ["Si", 0.5, 0.6667, 0.1072], ["Si", 0.5, 0.1667, 0.1072], ["Si", 0.6667, 0.5, 0.1072], ["Si", 0.8333, 0.8333, 0.1072], ["Si", 0.6667, 1.0, 0.1072], ["Si", 0.8333, 0.3333, 0.1072], ["Si", 0.0, 0.6667, 0.1072], ["Si", 0.0, 0.1667, 0.1072], ["C", 0.1667, 0.6667, 0.1206], ["C", 0.3333, 0.0, 0.1206], ["C", 0.1667, 0.1667, 0.1206], ["C", 0.3333, 0.5, 0.1206], ["C", 0.5, 0.8333, 0.1206], ["C", 0.5, 0.3333, 0.1206], ["C", 0.6667, 0.6667, 0.1206], ["C", 0.8333, 0.0, 0.1206], ["C", 0.6667, 0.1667, 0.1206], ["C", 0.8333, 0.5, 0.1206], ["C", 0.0, 0.8333, 0.1206], ["C", 0.0, 0.3333, 0.1206], ["Si", 0.1667, 0.6667, 0.1608], ["Si", 0.3333, 0.0, 0.1608], ["Si", 0.1667, 0.1667, 0.1608], ["Si", 0.3333, 0.5, 0.1608], ["Si", 0.5, 0.8333, 0.1608], ["Si", 0.5, 0.3333, 0.1608], ["Si", 0.6667, 0.6667, 0.1608], ["Si", 0.8333, 0.0, 0.1608], ["Si", 0.6667, 0.1667, 0.1608], ["Si", 0.8333, 0.5, 0.1608], ["Si", 0.0, 0.8333, 0.1608], ["Si", 0.0, 0.3333, 0.1608], ["C", 1.0, 0.5, 0.1741], ["C", 0.1667, 0.8333, 0.1741], ["C", 0.0, 0.0, 0.1741], ["C", 0.1667, 0.3333, 0.1741], ["C", 0.3333, 0.6667, 0.1741], ["C", 0.3333, 0.1667, 0.1741], ["C", 0.5, 0.5, 0.1741], ["C", 0.6667, 0.8333, 0.1741], ["C", 0.5, 1.0, 0.1741], ["C", 0.6667, 0.3333, 0.1741], ["C", 0.8333, 0.6667, 0.1741], ["C", 0.8333, 0.1667, 0.1741], ["Si", 1.0, 0.5, 0.2144], ["Si", 0.1667, 0.8333, 0.2144], ["Si", 0.0, 0.0, 0.2144], ["Si", 0.1667, 0.3333, 0.2144], ["Si", 0.3333, 0.6667, 0.2144], ["Si", 0.3333, 0.1667, 0.2144], ["Si", 0.5, 0.5, 0.2144], ["Si", 0.6667, 0.8333, 0.2144], ["Si", 0.5, 1.0, 0.2144], ["Si", 0.6667, 0.3333, 0.2144], ["Si", 0.8333, 0.6667, 0.2144], ["Si", 0.8333, 0.1667, 0.2144], ["C", 0.1667, 0.6667, 0.2279], ["C", 0.3333, 0.0, 0.2279], ["C", 0.1667, 0.1667, 0.2279], ["C", 0.3333, 0.5, 0.2279], ["C", 0.5, 0.8333, 0.2279], ["C", 0.5, 0.3333, 0.2279], ["C", 0.6667, 0.6667, 0.2279], ["C", 0.8333, 0.0, 0.2279], ["C", 0.6667, 0.1667, 0.2279], ["C", 0.8333, 0.5, 0.2279], ["C", 0.0, 0.8333, 0.2279], ["C", 0.0, 0.3333, 0.2279], ["H", 0.1667, 0.6667, 0.2506], ["H", 0.3333, 0.0, 0.2506], ["H", 0.1667, 0.1667, 0.2506], ["H", 0.3333, 0.5, 0.2506], ["H", 0.5, 0.8333, 0.2506], ["H", 0.5, 0.3333, 0.2506], ["H", 0.6667, 0.6667, 0.2506], ["H", 0.8333, 0.0, 0.2506], ["H", 0.6667, 0.1667, 0.2506], ["H", 0.8333, 0.5, 0.2506], ["H", 0.0, 0.8333, 0.2506], ["H", 0.0, 0.3333, 0.2506], ["O", 0.607, 0.1616, 0.9005], ["Mg", 0.2475, 0.3856, 0.9289], ["O", 0.9108, 0.0676, 0.6796], ["O", 0.5293, 0.4789, 0.7173], ["O", 0.5297, 0.5367, 0.6201], ["O", 0.7505, 0.3779, 0.7077], ["O", 0.9824, 0.8904, 0.6974], ["O", 0.6167, 0.7969, 0.9639], ["O", 0.2808, 0.9589, 0.8427], ["O", 0.5129, 0.8867, 0.7619], ["O", 0.838, 0.4425, 0.8243], ["O", 0.8249, 0.3297, 0.8718], ["P", 0.2504, 0.5199, 0.8695], ["P", 0.4748, 0.7325, 0.9442], ["O", 0.9856, 0.8136, 0.9207], ["O", 0.3461, 0.9111, 0.7946], ["O", 0.178, 0.4627, 0.897], ["O", 0.4428, 0.5913, 0.9304], ["Mg", 0.3448, 0.5263, 0.6404], ["Mg", 0.6522, 0.5693, 0.7535], ["O", 0.1012, 0.7364, 0.8153], ["P", 0.422, 0.5261, 0.7069], ["O", 0.708, 0.3264, 0.6172], ["P", 0.9349, 0.7916, 0.7255], ["O", 0.5098, 0.0209, 0.966], ["O", 0.169, 0.1358, 0.6794], ["P", 0.8977, 0.2252, 0.7937], ["P", 0.5023, 0.6071, 0.8667], ["Mg", 0.2483, 0.7656, 0.6429], ["O", 0.5762, 0.6593, 0.8361], ["P", 0.869, 0.4884, 0.7271], ["O", 0.8596, 0.2203, 0.8282], ["Mg", 0.6424, 0.2865, 0.7695], ["O", 0.1536, 0.9865, 0.7998], ["O", 0.314, 0.659, 0.6176], ["O", 0.504, 0.1109, 0.7456], ["O", 0.4405, 0.8942, 0.7129], ["O", 0.1548, 0.1637, 0.9248], ["O", 0.985, 0.0074, 0.6196], ["P", 0.5477, 0.0036, 0.7368], ["O", 0.7804, 0.742, 0.7322], ["O", 0.3551, 0.7228, 0.6715], ["O", 0.3048, 0.9547, 0.6583], ["O", 0.6142, 0.206, 0.8378], ["Mg", 0.4661, 0.0088, 0.9269], ["O", 0.9416, 0.651, 0.7141], ["O", 0.4091, 0.3254, 0.919], ["O", 0.9365, 0.1117, 0.7879], ["O", 0.8389, 0.1861, 0.6167], ["O", 0.0434, 0.8697, 0.7483], ["Mg", 0.4199, 0.1547, 0.8497], ["Mg", 0.1476, 0.4653, 0.7528], ["O", 0.7034, 0.333, 0.9648], ["Mg", 0.585, 0.5078, 0.926], ["O", 0.3783, 0.4702, 0.6769], ["O", 0.6627, 0.8638, 0.6161], ["Mg", 0.0455, 0.5393, 0.8157], ["P", 0.9935, 0.824, 0.9514], ["O", 0.6996, 0.062, 0.7272], ["O", 0.1358, 0.8003, 0.6167], ["O", 0.251, 0.2592, 0.7755], ["P", 0.8402, 0.3217, 0.6303], ["P", 0.033, 0.0626, 0.6973], ["O", 0.9754, 0.4631, 0.6187], ["P", 0.2974, 0.1711, 0.9292], ["O", 0.989, 0.9576, 0.9654], ["P", 0.7755, 0.2998, 0.8393], ["O", 0.5553, 0.4952, 0.9668], ["Mg", 0.7807, 0.1446, 0.6903], ["Mg", 0.7942, 0.9291, 0.6471], ["O", 0.9902, 0.4568, 0.7306], ["P", 0.4872, 0.8156, 0.6892], ["P", 0.5151, 0.6457, 0.8051], ["O", 0.1681, 0.5188, 0.8442], ["O", 0.028, 0.3815, 0.7888], ["O", 0.1975, 0.34, 0.6199], ["O", 0.1327, 0.8289, 0.9654], ["O", 0.6137, 0.6215, 0.8864], ["O", 0.8056, 0.6544, 0.6172], ["O", 0.3594, 0.4527, 0.8627], ["O", 0.2563, 0.666, 0.7699], ["O", 0.6984, 0.7254, 0.6578], ["P", 0.73, 0.3131, 0.8994], ["O", 0.673, 0.4824, 0.6562], ["O", 0.3863, 0.2726, 0.8224], ["P", 0.2017, 0.8964, 0.8151], ["O", 0.3321, 0.1463, 0.6211], ["O", 0.5255, 0.3826, 0.7777], ["O", 0.3277, 0.1647, 0.963], ["O", 0.3451, 0.692, 0.9655], ["O", 0.7906, 0.4889, 0.7548], ["O", 0.6195, 0.9348, 0.6747], ["P", 0.6809, 0.6036, 0.6397], ["P", 0.4131, 0.0819, 0.6419], ["O", 0.3025, 0.4911, 0.7276], ["O", 0.4041, 0.6791, 0.8714], ["O", 0.451, 0.7512, 0.8066], ["O", 0.7619, 0.2076, 0.7799], ["O", 0.8398, 0.1964, 0.966], ["O", 0.86, 0.6872, 0.9662], ["O", 0.043, 0.1149, 0.7272], ["O", 0.6295, 0.6881, 0.7837], ["O", 0.3214, 0.0571, 0.9153], ["O", 0.4873, 0.8405, 0.9226], ["Mg", 0.5826, 0.3641, 0.6882], ["O", 0.4894, 0.0306, 0.6191], ["P", 0.3785, 0.7994, 0.782], ["P", 0.8419, 0.3331, 0.9551], ["P", 0.3818, 0.3323, 0.7939], ["O", 0.9743, 0.4728, 0.9658], ["O", 0.8404, 0.3029, 0.6614], ["O", 0.3854, 0.4908, 0.8012], ["O", 0.7051, 0.4363, 0.9034], ["Mg", 0.1556, 0.1566, 0.6394], ["O", 0.1661, 0.3599, 0.9655], ["Mg", 0.0766, 0.0586, 0.7688], ["O", 0.8516, 0.3306, 0.9225], ["O", 0.516, 0.2002, 0.661], ["O", 0.5185, 0.7055, 0.706]]}, "definitions": "The barrier for holes is the channel's valence edge less the insulator's, and that for electrons is the insulator's conduction edge less the channel's. By our own rule, the glass's valence edge passes over one filled level for every 20 anions, which in oxides usually puts it 0.2 to 0.7 eV under the highest, and with nitrogen can put it further. Its conduction edge passes over up to as many empty levels that are spread over fewer than ten atoms.", "run_times": ["r²SCAN and HSE06 on the channel's crystal (8 atoms): 8 s on 16 vCPUs (Intel Xeon).", "melt, quench and vibrations of the glass with PET-MAD, 6 runs (116 atoms): 1,755 to 2,218 s each on 4 vCPUs (AMD EPYC).", "r²SCAN relaxation of the glass in the DFT code, 6 runs (116 atoms): 198 to 965 s each on 16 vCPUs (AMD EPYC, Intel Xeon).", "levels of the glass in the DFT code, once with HSE06 and twice with dielectric-dependent PBE0, 6 runs (116 atoms): 274 to 875 s each on 16 vCPUs (AMD EPYC, Intel Xeon).", "melt and quench of the insulator on the channel with PET-MAD, 10 runs (287 atoms): 833 to 3,033 s each on 16 vCPUs (AMD EPYC, Intel Xeon).", "r²SCAN relaxation of the stack in the DFT code, 10 runs (383 atoms): 229 to 535 s each on 16 vCPUs (AMD EPYC, Intel Xeon)."]}